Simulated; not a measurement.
{"formula": "Cs2KMnCl6", "space_group": "I4/mmm", "property": "magnetic ground state among collinear orders", "method": {"name": "r²SCAN+U+rVV10 (U = 1.7 eV on Mn)", "program": "dft", "known_error": "On oxides and halides with a U in our tests, it told rightly whether a magnet has a net moment or is an antiferromagnet in 158 of 184, missed measured ordered moments by 0.3 μB on average, and gave an order to 10 of 11 that really have none. Its competing phases and elements may have used any of our builds. Put on one zero, their energies agreed within 0.13 meV per atom in nine of ten, but about one magnetic run in fifty ended in another state."}, "notes": ["The moments are spins alone, and a site's is that within a sphere whose radius is about 0.4 of its atom's shortest bond.", "A label such as Cl1 counts that element's sites, in the structure's order.", "In our tests on five chlorides and bromides, the gap in r²SCAN with a U was up to 1.5 eV too narrow."], "caution": "Some of these results are doubtful; see the notes after them.", "values": {"magnetic_order": "ferromagnetic", "kind_of_order_is_decided_in_this_method": false, "net_moment_μB_per_formula_unit": 4.0, "magnetisation_T": 0.15, "site_moments_μB": {"Mn": 3.75, "Cl1": 0.05, "Cl2": -0.04}, "list_of_orders": [{"order": "parallel spins", "energy_meV_per_magnetic_atom": 0}, {"order": "spins opposed in all of the Mn–Mn pairs at 7.41 Å and half at 7.59 Å", "energy_meV_per_magnetic_atom": 0.5}, {"order": "spins opposed in half of the Mn–Mn pairs at 7.41 Å and half at 7.59 Å", "energy_meV_per_magnetic_atom": 0.7}, {"order": "spins opposed in none of the Mn–Mn pairs at 7.41 Å and all at 7.59 Å", "energy_meV_per_magnetic_atom": 1.8}]}, "structure": {"cell": {"a": 7.406, "c": 10.983}, "sites": [["Cs", "4d", 0, 0.5, 0.25], ["K", "2a", 0, 0, 0], ["Mn", "2b", 0, 0, 0.5], ["Cl", "4e", 0, 0, 0.2661], ["Cl", "8h", 0.2795, 0.2795, 0]], "relaxed_in": "r²SCAN+U+rVV10 (U = 1.7 eV on Mn)", "starting_structure": "a calculated one from the Open Quantum Materials Database"}, "ground_state": {"method": "r²SCAN+U+rVV10", "program": "dft", "energy_above_hull_meV_per_atom": 13}, "notes_on_the_results": {"notes": ["By their coarse meshes of k-points, the list's energies can be several meV off.", "The magnetic order is undecided, since the lowest states are too close to rank with confidence. One of them has opposed spins and no net moment, and the values are for another. The spins lie 7.4 Å or more apart and hardly couple, so they would be paramagnetic at all but the lowest temperatures.", "This is the lowest state found from four collinear starts. The list's distances and energies, per Mn, are from rougher runs with fewer k-points, on the structure relaxed from parallel spins. With the full k-points, and relaxed only where that promised a gain, the best other state lies 0.5 meV per Mn higher. The gap depends on the order: in r²SCAN+U+rVV10 and on the same k-points, another state, with opposed spins and no net moment, has a gap that is 0.11 eV wider. In the rougher runs, an opposed order at +0.7 meV per Mn has a gap in r²SCAN+U+rVV10 that is 0.21 eV wider than parallel spins'.", "The electrons with a U may settle in several states, and this is the lowest that a search found in this cell."]}}